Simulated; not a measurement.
{"formula": "AcOsSiH", "space_group": "P4/nmm", "property": "relaxed structure and formation energy", "method": {"name": "r²SCAN", "program": "our DFT code", "known_error": "On compounds other than oxides and halides in our tests, it missed measured formation enthalpies by 0.06 eV per atom and volumes by 1.6% on average."}, "notes": ["A learned potential took the relaxation's first steps, and DFT finished it. No distortion of lower symmetry was looked for, except any that an order of spins or orbitals brings, so the crystal may be unstable against one.", "The values with spin–orbit coupling rest on a further run, with no atom moved. All the others leave it out. In our tests on six compounds, our DFT code and VASP differed by 0.01 eV per atom on average in the coupling's effect on the formation energy.", "The hull is built from a list of measured and predicted phases of these elements, in the same method. Most of those were relaxed by a learned potential and then loosely by DFT, which in a few left the potential's cell as it was.", "In our tests the cohesive energies of 22 transition metals missed by 0.4 eV per atom on average, and a compound carries its elements' errors in proportion.", "The states at the Fermi level are averaged over about 0.1 eV.", "The formation energy leaves out zero-point energy, which matters with so much hydrogen.", "The formation energy is relative to fcc Ac, hcp Os, diamond Si and H₂ molecules.", "Our list of phases has no other structure of this formula, so none was compared.", "Actinium has no stable isotope, so this crystal is radioactive."], "structure": {"origin_choice": 2, "cell": {"a": 4.268, "c": 8.138}, "sites": [["Ac", "2c", 0.25, 0.25, 0.3224], ["Os", "2a", 0.75, 0.25, 0], ["Si", "2c", 0.25, 0.25, 0.8669], ["H", "2b", 0.75, 0.25, 0.5]], "relaxed_in": "r²SCAN", "before_relaxation": {"source": "a calculated one from the Alexandria database", "space_group": "P4/nmm", "origin_choice": 2, "cell": {"a": 4.273, "c": 8.059}, "sites": [["Ac", "2c", 0.25, 0.25, 0.3244], ["Os", "2a", 0.75, 0.25, 0], ["Si", "2c", 0.25, 0.25, 0.8614], ["H", "2b", 0.75, 0.25, 0.5]]}}, "values": {"formation_energy_eV_per_atom": -0.699, "energy_above_hull_meV_per_atom": 0, "cohesive_energy_eV_per_atom": 5.36, "band_gap_eV": 0.0, "states_at_fermi_level_per_eV_per_atom": 0.29, "unenhanced_sommerfeld_coefficient_mJ_per_K2_per_mol_of_atoms": 0.67, "density_g_per_cm3": 10.0, "volume_Å3_per_atom": 18.53, "magnetic_order": "none", "formation_energy_with_spin_orbit_eV_per_atom": -0.688, "band_gap_with_spin_orbit_eV": 0.0, "states_at_fermi_level_with_spin_orbit_per_eV_per_atom": 0.35, "dimensions_of_bonding": 3, "is_polar": false, "nearest_neighbours_Å": {"Os–Si": 2.39, "Ac–H": 2.58}, "neighbours": {"Ac": "4 H at 2.58 Å, 4 Os at 3.38 Å, 5 Si (4 at 3.39 and 1 at 3.71 Å) and 8 Ac (4 at 4.18 and 4 at 4.27 Å) [1 more Si at 4.43 Å]", "Os": "4 Si at 2.39 Å, 4 Os at 3.02 Å and 4 Ac at 3.38 Å", "Si": "4 Os at 2.39 Å and 4 Ac at 3.39 Å [1 more Ac at 3.71 Å]", "H": "4 Ac at 2.58 Å [HAc₄ tetrahedron]"}, "shortest_distances_of_other_pairs_Å": {"Si–Si": 3.72}, "lowest_mixture_of_other_formulas": [{"formula": "AcOs2Si2", "space_group": "I4/mmm", "share_of_atoms": 0.625, "formation_energy_eV_per_atom": -0.694, "structure_is_by_analogy": true}, {"formula": "AcH2", "space_group": "Fm-3m", "share_of_atoms": 0.375, "formation_energy_eV_per_atom": -0.688, "structure_is_from": "the Materials Project"}], "energy_above_that_mixture_meV_per_atom": -7}, "notes_on_the_results": {"notes": ["Through its 4 H, Ac shares edges with 4 Ac, and corners with 4 Ac (Ac–H–Ac 112°). That count leaves out Os and Si.", "No lower state came from starting with parallel spins.", "Its electrons could fill whole bands, but these overlap the next by at least 0.85 eV."]}, "run_times": {"relaxation_and_ground_state": ["The learned potential PET-MAD, first guess at the structure, which DFT may not use (8 atoms): 16 s on 4 vCPUs (AMD EPYC).", "Our DFT code, r²SCAN single point, 5 runs (8 atoms): from 8 s (192 k-points, light settings) to 24 s (192 k-points, spin-polarised, light settings) on 4 vCPUs (Intel Xeon), summing to 88 s.", "Our DFT code, r²SCAN relaxation (8 atoms, 294 k-points, 8 steps): 88 s on 4 vCPUs (Intel Xeon).", "Our DFT code, r²SCAN single point with band energies (8 atoms, 294 k-points, bands at 158 k-points): 45 s on 4 vCPUs (Intel Xeon).", "Our DFT code, r²SCAN single point with density of states (8 atoms, 128 k-points, 1,024-point k-mesh for the density of states): 22 s on 4 vCPUs (Intel Xeon).", "Our DFT code, r²SCAN+SOC single point with density of states (8 atoms, 128 k-points, 1,024-point k-mesh for the density of states): 92 s on 16 vCPUs (Intel Xeon).", "Together these used 42 vCPU-minutes."]}}